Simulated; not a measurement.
{"material": "amorphous As₃₄Ge₂₉Se₃₇", "family": "infrared chalcogenide glasses", "design": {"base": "As", "second": "Ge", "second_percent": 29, "third": "Se", "third_percent": 37, "fourth": null, "fourth_percent": 0}, "nominal_atomic_percent": {"As": 34.0, "Ge": 29.0, "Se": 37.0}, "method": "A learned potential (a NEP) cooled 6 melts of about 100 atoms (starting temperature 1200 K) at 0.7 K/ps, under 0.3 GPa, and another, PET-MAD, annealed them. r²SCAN+rVV10 then relaxed each glass's atoms and volume at 0 K. The melts were cooled under a load, which was chosen to bring six trial glasses near their measured densities. So fast a quench leaves more disorder than a real glass has, and the composition may really crystallise or unmix. VASP then calculated the cells in r²SCAN+rVV10 at one k-point, without spin. A cell counts as relaxed if no force is over 0.15 eV/Å. A learned potential proposes how the ions follow a strain or a field, and directions in which it slides are pinned. That can leave one cell's modulus a fifth too high. The moduli are Voigt's averages, an upper bound. Neighbours are counted within 0.4 Å of the sum of their covalent radii but not across four-membered rings, and their means are over the atoms. The mean bond length averages each kind of bond's median. The formation energy is from the elements' crystals and molecules, whose runs had their own cutoff and k-meshes, with no correction. The electrons' responses are plain r²SCAN's. The spectrum is of independent electrons on a finer mesh, with the empty bands raised by HSE06's shift. Tauc's line is fitted where α is 100,000 to 400,000 per cm. The index is at 1550 nm, from that spectrum alone. The index leaves out the defects' absorption, below the Tauc gap or under 0.25 eV in r²SCAN. A nearly gapless cell's index can be a fifth from the others'.", "check_against_measurements": {"summary": "Against measurements on chalcogenide films and glasses, this method's mean error, and its root-mean-square error in a change, were: density 3% low and 4% (32 cases, and 1 with no value); Young's modulus 14% low and 20% (32 cases); index 7% high and 11% (18 cases); dielectric constant κ 4% high and 24% (8 cases, and 2 with no value); Tauc gap 22% low and 29% (27 cases). Over amorphous materials of all sorts, they were 1% high and 2% for 50 bond lengths, and 1% high and 13% for 53 coordination numbers. Between like materials the Tauc gap did no better than predicting no change. There were too few cases to judge dielectric constant κ. No formation energy or thermal conductivity was compared.", "properties": {"density": {"bar": "met", "least_change_taken_as_resolved": "10%"}, "Young's modulus": {"bar": "missed, with an error in a change of 20%, against a bar of 13% and 44% for predicting no change", "least_change_taken_as_resolved": "22%"}, "refractive index": {"bar": "missed, with an error in a change of 11%, against a bar of 3.5% and 22% for predicting no change", "least_change_taken_as_resolved": "13%"}, "mean bond length": {"bar": "missed, with an error in a change of 2.7% among films, against a bar of 2% and 22% for predicting no change", "least_change_taken_as_resolved": "4%"}, "mean coordination number": {"bar": "missed, with an error in a change of 13% (15% among films), against a bar of 10% and 69% for predicting no change", "least_change_taken_as_resolved": "17%"}}, "failed": {"Tauc gap, between like materials": "an error in a change of 29%, against a bar of 9% and 24% for predicting no change"}}, "remarks": ["Tauc's line is fitted to the cells' mean r²SCAN spectrum of independent electrons, raised by that much, where α is 100,000 to 400,000 cm⁻¹."], "density_g_per_cm3": {"mean": 4.68, "standard_error": 0.032, "cells": 6}, "youngs_modulus_gpa": {"mean": 29.919, "standard_error": 1.489, "cells": 6}, "refractive_index": {"mean": 3.483, "standard_error": 0.075, "cells": 4}, "static_dielectric_constant": {"mean": 14.337, "standard_error": 0.634, "cells": 3}, "tauc_gap_ev": {"mean": 0.892, "standard_error": 0.051, "cells": 4}, "mean_coordination": {"mean": 2.92, "standard_error": 0.009, "cells": 6}, "mean_bond_length_angstrom": {"mean": 2.445, "standard_error": 0.002, "cells": 6}, "formation_energy_ev_per_atom": {"mean": -0.056, "standard_error": 0.003, "cells": 6}, "reuss_lower_bound_on_youngs_modulus_gpa": 27.887, "neighbours": {"As": {"As": {"number": 1.598, "median_distance_angstrom": 2.487}, "Ge": {"number": 1.044, "median_distance_angstrom": 2.488}, "Se": {"number": 0.402, "median_distance_angstrom": 2.415}}, "Ge": {"As": {"number": 1.224, "median_distance_angstrom": 2.488}, "Ge": {"number": 0.391, "median_distance_angstrom": 2.554}, "Se": {"number": 2.207, "median_distance_angstrom": 2.401}}, "Se": {"As": {"number": 0.369, "median_distance_angstrom": 2.415}, "Ge": {"number": 1.73, "median_distance_angstrom": 2.401}}}, "spectrum": {"note": "Near and below the gap it includes the defect states that so fast a quench leaves.", "photon_energy_ev": [0.4, 0.9, 1.4, 1.9, 2.4, 2.9, 3.4, 3.9], "epsilon_2": [0.0, 1.454, 2.523, 5.793, 7.472, 9.192, 10.063, 11.094]}, "notes_on_the_results": {"remarks": ["Cell 2 gave no ions' response. The learned potential, which proposes the ions' moves, kept sliding into other minima.", "HSE06's highest filled and lowest empty levels at Γ, which may be a defect's, lie 0.90, 0.78, 1.00, 0.84 eV apart in the cells. It puts the six levels on each side of the gap 0.38 eV further apart, on average, than r²SCAN does.", "The cells' own indices are 3.470, 3.666, 3.298, 3.489, and those cells' mean density is 4.668 g/cm³."]}, "run_times": ["melt and quench on a learned NEP in LAMMPS, and an anneal on PET-MAD-S 1.6, 6 runs (100 atoms): 1,154 to 1,703 s each on 4 vCPUs (AMD EPYC).", "r²SCAN+rVV10 relaxation in VASP, 6 runs (100 atoms): 300 to 1,896 s each on 16 vCPUs (AMD EPYC, Intel Xeon).", "r²SCAN response to a field in VASP, 4 runs (100 atoms): 2,286 to 3,455 s each on 16 vCPUs (AMD EPYC).", "r²SCAN+rVV10 force constants in VASP, 3 runs (100 atoms): 553 to 677 s each on 16 vCPUs (AMD EPYC).", "r²SCAN+rVV10 elastic constants in VASP, 6 runs (100 atoms): 897 to 1,231 s each on 16 vCPUs (AMD EPYC).", "HSE06 levels in VASP, 4 runs (100 atoms): 197 to 339 s each on 16 vCPUs (AMD EPYC, Intel Xeon).", "r²SCAN optical spectrum in VASP, 4 runs (100 atoms): 391 to 739 s each on 16 vCPUs (AMD EPYC, Intel Xeon).", "r²SCAN+rVV10 force constants in VASP, with no result: 366 s on 16 vCPUs (AMD EPYC)."]}